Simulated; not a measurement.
{"formula": "LiPaBr6", "space_group": "C2/m", "property": "refractive index and optical absorption", "method": {"name": "r²SCAN+rVV10 by independent particles, moved to HSE06's gap, without excitons, local fields, phonons or spin–orbit coupling", "program": "dft", "known_error": "In our tests on 54 crystals with direct gaps over 1.2 eV, it missed the refractive index measured below the gap by 3% on average, while Abbe numbers were about a quarter too high, and absorption near the edge was often only half the measured."}, "notes": ["Local fields would lower the index and the absorption most for light polarised perpendicular to its layers. In our tests on four layered semiconductors, that index less the one within the layers was 0.2 to 0.6 too high, so a large birefringence may be half the real one, and a small one many times too small or of the wrong sign. If p, d or f levels of Pa form a band edge, spin–orbit coupling mixes them, which can brighten a weak or forbidden transition, though not one that parity forbids, and can shrink the spread between polarisations. r²SCAN+rVV10 misplaces the f levels of Pa, so the transitions from or to them are unreliable.", "The onsets share the error of HSE06's gap. In our three tests on gaps that end in an empty f level, HSE06 without spin–orbit coupling lay 0 to 1.1 eV above the measured optical gap.", "Coordinates of k are in the reciprocal axes of the conventional cell.", "The remaining notes are on the crystal's structure and ground state.", "Few compounds of Pa have been made, so a missing competing phase is likelier than usual.", "Where empty 5f levels set the gap, that in r²SCAN+rVV10 can be far narrower than a hybrid functional's, and we haven't tested it against measurement.", "With spin–orbit coupling a gap in r²SCAN+rVV10 is usually too narrow, so it needn't be nearer the real one than the gap without."], "caution": "Some of these results are doubtful; see the notes after them.", "values": {"refractive_index_at_long_wavelengths": 1.97, "electronic_permittivity": 3.89, "refractive_index_at_589_nm": 2.05, "refractive_index_at_589_nm_by_polarisation": {"along b": 2.02, "at 55° from c": 2.06, "at 35° from a": 2.08}, "birefringence_at_long_wavelengths": 0.048, "birefringence_at_589_nm": 0.063, "abbe_number": 15, "onset_of_direct_absorption_at_1_per_μm_eV": 3.49, "onset_above_band_gap_eV": 0.18, "onset_of_direct_absorption_at_10_per_μm_eV": 3.68, "direct_absorption_at_589_nm_per_μm": 0, "efficiency_of_an_ideal_solar_cell_0.5_μm_thick_by_direct_absorption_percent": 1.2}, "structure": {"cell": {"a": 6.762, "b": 11.655, "c": 6.746, "beta": 109.85}, "sites": [["Li", "2a", 0, 0, 0], ["Pa", "2d", 0, 0.5, 0.5], ["Br", "4i", 0.2551, 0, 0.7418], ["Br", "8j", 0.2495, 0.1619, 0.2464]], "relaxed_in": "r²SCAN+rVV10", "starting_structure": "a calculated one from the Alexandria database"}, "ground_state": {"method": "r²SCAN+rVV10", "program": "dft", "energy_above_hull_meV_per_atom": 0, "magnetic_order": "none"}, "notes_on_the_results": {"notes": ["Every transition is moved up by 1.18 eV, which makes the least direct gap 3.33 eV, as in HSE06. That is also its band gap, to within 0.02 eV.", "The transition across r²SCAN+rVV10's least direct gap, at a point near k = (0.6, 0, −0.59), is forbidden or nearly so: its Kane energy 2|p|²/m is under 0.01 eV. No transition at that point up to 3.0 eV higher has a mean Kane energy of 1 eV.", "Some polarisation reaches 1 per μm at 3.46 eV, and at 3.64 eV all of them do, a spread of 0.18 eV. The first polarisation lies at 27° from a and the last along b, 90° apart. In between, the strongest absorption falls back to 1.5 per μm, at 3.54 eV.", "Up to 10 eV, the mean ε₂, smoothed by 0.1 eV, has peaks of 3.4 at 4.2 eV, 7.5 at 6.9 eV and 5.7 at 9.5 eV.", "Spin–orbit coupling, which is left out, narrows the least direct gap by 0.21 eV, and may move the onsets by as much."]}, "run_times": {"this_property": ["HSE06 single point with band energies (8 atoms, 36 k-points, bands at 4 k-points): 67 s on 16 vCPUs (Intel Xeon).", "r²SCAN+rVV10 single point with independent-particle optics (8 atoms, 84 k-points, 85 bands, k·p interpolation between the k-points): 60 s on 4 vCPUs (Intel Xeon).", "r²SCAN+rVV10 single point with independent-particle optics (8 atoms, 84 k-points, 1 k-point for the optics, 28 empty bands): 37 s on 4 vCPUs (Intel Xeon).", "Together these used 24 vCPU-minutes."]}}